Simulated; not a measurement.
{"formula": "Ba2Cd(HPO4)2(H2PO4)2", "space_group": "P2_1/c", "property": "surface energy and band edges", "of": {"face": "(0 0 1)", "terminations": ["O, with O at 0.33 Å, Ba (out of BaO) at 0.64 Å and O at 0.78 Å beneath it as cut", "O (out of BaO), with 2 H at 1.38 Å beneath it as cut"]}, "method": {"name": "r²SCAN on a slab, with HSE06 for the band edges that are marked so", "program": "dft", "known_error": "In our tests on ten faces, ionisation energies were on average 0.4 eV off in HSE06 and 0.8 in r²SCAN, and up to 1.1 and 1.7 too low (MgO), and seven faces' affinities 0.3 and 0.4 eV off on average, and up to 0.9 and 1.2; the surface energy is untested."}, "notes": ["The band edges are the crystal's own, and leave out the face's states in the gap, which either side may hold.", "The cut isn't flat, but goes round some atoms.", "The slab's two sides differ, so its energy and stress are their means, and any pair of numbers is in the order of the terminations.", "The slab is bare and stoichiometric. A learned potential (PET-OMat) chose its cut and starting positions, from which r²SCAN relaxed it, with its middle held. A reconstruction may have been missed.", "The remaining notes are on the crystal's structure and ground state.", "The gap in r²SCAN is typically 20 to 30% too narrow, by our tests."], "caution": "Some of these results are doubtful; see the notes after them.", "values": {"mean_surface_energy_J_per_m2": 0.66, "ionisation_energy_eV": [6.68, 8.5], "electron_affinity_eV": [1.27, 3.08], "ionisation_energy_hse06_eV": [7.51, 9.32], "electron_affinity_hse06_eV": [0.92, 2.72], "filled_surface_states_above_valence_top_eV": 0.27, "empty_surface_states_below_conduction_bottom_eV": 0.8, "mean_tensile_surface_stress_averaged_over_directions_N_per_m": 0.8, "outer_atoms_move_out_from_slab_middle_A": [{"O": -0.28}, {"O": 0.05}]}, "structure": {"cell": {"a": 5.448, "b": 10.17, "c": 12.327, "beta": 100.22}, "sites": [["Ba", "4e", 0.1375, 0.154, 0.3227], ["Cd", "2a", 0, 0, 0], ["H", "4e", 0.2965, 0.5355, 0.066], ["H", "4e", 0.3807, 0.6748, 0.7563], ["H", "4e", 0.4321, 0.1814, 0.0608], ["P", "4e", 0.2372, 0.6971, 0.9472], ["P", "4e", 0.4148, 0.0093, 0.8013], ["O", "4e", 0.0737, 0.7247, 0.5106], ["O", "4e", 0.1614, 0.6967, 0.8233], ["O", "4e", 0.1758, 0.011, 0.8483], ["O", "4e", 0.2405, 0.5482, 0.9835], ["O", "4e", 0.3617, 0.0563, 0.1245], ["O", "4e", 0.3764, 0.5583, 0.1887], ["O", "4e", 0.4784, 0.1596, 0.785], ["O", "4e", 0.4798, 0.239, 0.5196]], "relaxed_in": "r²SCAN", "starting_structure": "a measured one from the Crystallography Open Database", "slab": {"atoms": 116, "thickness_A": 24.3, "surface_cell": {"a": 5.45, "b": 10.17, "gamma": 90.0}}}, "ground_state": {"method": "r²SCAN", "program": "dft", "energy_above_hull_meV_per_atom": 0, "magnetic_order": "none"}, "notes_on_the_results": {"notes": ["Relaxing moves H atoms by up to 1.3 Å, so the values are of a face that has rearranged, and may no longer end as it was cut.", "The cut breaks 7.2 Ba–O (2.67 to 2.92 Å) and 3.6 Cd–O (2.25 to 2.34 Å) bonds per nm², besides 1.8 H–O (1.52 Å) contacts and 3.6 H···O (1.58 Å) hydrogen bonds, for the two new faces together."]}, "run_times": {"this_property": ["The learned potential PET-OMat, first guess at the structure, which DFT may not use (58 atoms): 20 s on 4 vCPUs (AMD EPYC).", "The learned potential PET-OMat, screening and relaxations of candidate slabs, 4 runs: from 7.0 min (at most 128 atoms, 1 face) to 24 min (at most 200 atoms, 8 faces) on 16 vCPUs (AMD EPYC), summing to 56 min.", "r²SCAN relaxation in a fixed cell, 8 runs (cell with vacuum): from 48 s (58 atoms, 6 k-points, 12 steps) to 2.6 min (174 atoms, 4 k-points, 8 steps) on 16 vCPUs, summing to 13 min.", "r²SCAN single point, 16 runs: from 11 s (58 atoms, 16 k-points) to 89 s (174 atoms, 8 k-points, cell with vacuum) on 16 vCPUs, summing to 11 min.", "r²SCAN single point with band energies, 5 runs: from 10 s (58 atoms, 12 k-points, bands at 1 k-point) to 3.9 min (174 atoms, 8 k-points, bands at 22 k-points, cell with vacuum) on 16 vCPUs (AMD EPYC), summing to 13 min.", "r²SCAN single point with band energies (58 atoms, 8 k-points, bands at 1 k-point): 17 s on 4 vCPUs (Intel Xeon).", "HSE06 single point (58 atoms, 8 k-points): 35 s on 32 vCPUs (Intel Xeon).", "HSE06 single point, 4 runs (cell with vacuum): from 1.8 min (58 atoms, 6 k-points) to 2.5 min (116 atoms, 3 k-points) on 16 vCPUs (AMD EPYC), summing to 8.4 min.", "Together these used 27 vCPU-hours.", "These runs were for 4 cuts of its faces together."]}}